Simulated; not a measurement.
{"formula": "Rb3Nb2Br9", "space_group": "P6_3/mmc", "property": "magnetic ground state among collinear orders", "method": {"name": "r²SCAN+rVV10", "program": "dft", "known_error": "On insulators without a U in our tests, it told rightly whether a magnet has a net moment or is an antiferromagnet in 124 of 135, missed measured ordered moments by 0.4 μB on average, and gave an order to 9 of 22 that really have none. Its competing phases and elements may have used one too. Put on one zero, their energies agreed within 0.13 meV per atom in nine of ten, but about one magnetic run in fifty ended in another state."}, "notes": ["The moments are spins alone, and a site's is that within a sphere whose radius is about 0.4 of its atom's shortest bond. That holds only a third to three quarters of a 4d or 5d ion's spin.", "A label such as Br1 counts that element's sites, in the structure's order.", "Without a U, the gap in r²SCAN+rVV10 of a compound with moments on an open d shell can be several times too narrow."], "caution": "Some of these results are doubtful; see the notes after them.", "values": {"magnetic_order": "antiferromagnetic", "kind_of_order_is_decided_in_this_method": true, "net_moment_μB_per_formula_unit": 0.0, "site_moments_μB": {"Nb": [0.59, -0.59], "Br1": [0.04, -0.04]}, "list_of_orders": [{"order": "the ground state's order (spins opposed in none of the Nb–Nb pairs at 2.68 Å and 1/3 at 7.55 Å)", "energy_meV_per_magnetic_atom": -9.5}, {"order": "spins opposed in none of the Nb–Nb pairs at 2.68 Å and 2/3 at 7.55 Å", "energy_meV_per_magnetic_atom": -9.5}, {"order": "spins opposed in none of the Nb–Nb pairs at 2.68 Å and all at 7.55 Å", "energy_meV_per_magnetic_atom": -0.3}, {"order": "parallel spins", "energy_meV_per_magnetic_atom": 0}, {"order": "spins opposed in all of the Nb–Nb pairs at 2.68 Å and 2/3 at 7.55 Å", "energy_meV_per_magnetic_atom": 152}]}, "structure": {"cell": {"a": 7.578, "c": 17.659}, "sites": [["Rb", "2b", 0, 0, 0.25], ["Rb", "4f", "1/3", "2/3", 0.0706], ["Nb", "4f", "1/3", "2/3", 0.6741], ["Br", "6h", 0.4903, 0.9806, 0.25], ["Br", "12k", 0.17, 0.34, 0.5908]], "relaxed_in": "r²SCAN+rVV10", "starting_structure": "a measured one from the Crystallography Open Database"}, "ground_state": {"method": "r²SCAN+rVV10", "program": "dft", "energy_above_hull_meV_per_atom": 0}, "notes_on_the_results": {"notes": ["By their coarse meshes of k-points, the list's energies can be several meV off.", "Spins are parallel out to 2.68 Å, and opposed in 1/3 of the Nb–Nb pairs at 7.55 Å and in 2/3 at 7.58 Å. The spins form (100) layers 2.2 to 4.4 Å apart, two up and two down.", "This is the lowest state found from ten collinear starts. The list's distances and energies, per Nb, are from rougher runs with fewer k-points, on the structure relaxed from parallel spins. With the full k-points, and relaxed only where that promised a gain, this state lies 9.6 meV per Nb below parallel spins. Relaxing this order promised next to no gain, so its structure is the one to which the parallel start relaxed. The list leaves out further states, from +152 up. In the list, the state at +152 is a metal."]}}